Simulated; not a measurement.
{"formula": "CeIrGeH", "space_group": "P-6m2", "property": "Mössbauer parameters", "of": {"nucleus": "193Ir"}, "method": {"name": "r²SCAN", "program": "dft", "known_error": "These runs use's own PAW data, which differ from the ground state's."}, "notes": ["Spin–orbit coupling is left out, which can move the gradients at and beside Ce and Ir. In our tests it moved some heavy elements' by next to nothing, and Bi's in Bi₂Se₃ by over half.", "The line was fitted to shifts from −2.26 to +0.26 mm/s, so one outside that range may be further off.", "The remaining notes are on the crystal's structure and ground state.", "r²SCAN leaves the 4f electron of trivalent Ce at the Fermi level, which can make an insulator a metal. A partly filled 4f shell has several states in r²SCAN, and a calculation can end in one that is up to 0.1 eV per atom above the lowest."], "structure": {"cell": {"a": 4.421, "c": 3.695}, "sites": [["Ce", "1a", 0, 0, 0], ["Ir", "1d", "1/3", "2/3", 0.5], ["Ge", "1f", "2/3", "1/3", 0.5], ["H", "1c", "1/3", "2/3", 0]], "relaxed_in": "r²SCAN", "starting_structure": "a calculated one from the Alexandria database"}, "values": {"sites": {"Ir": {"isomer_shift_mm_per_s": 0.38, "quadrupole_splitting_mm_per_s": 4.3, "Vzz_1e21_V_per_m2": 27.9, "asymmetry": 0, "Vzz_axis": "along c (towards a neighbouring H)"}}}, "ground_state": {"method": "r²SCAN", "program": "dft", "energy_above_hull_meV_per_atom": 16, "magnetic_order": "none"}, "notes_on_the_results": {"notes": ["The parameters are for atoms at rest. Velocities are for the γ ray of 73 keV. The splitting has the sign of eQVzz, for the ground level's tabulated quadrupole moment Q of +751 mb (Stone, IAEA, INDC(NDS)-0833, 2021).", "By Löwdin's projections in the DFT code, Ir's d orbitals hold 8.01 electrons, and dxy + dx²−y² − (dxz + dyz)/2 − dz² is +0.11, with z along the axis of Vzz. These counts move charge from anions to cations, so they compare only between sites with like neighbours, and to about 0.03 electron. A positive imbalance makes Vzz more positive, but uneven p orbitals, which aren't counted, often outweigh it.", "The isomer shift is against Ir metal, from the density at the nucleus by a straight line that is fitted to the measured shifts of 7 sites. So few sites make the known error itself unsure, and five of them are complex ions, which we calculated in salts of our own choice."]}, "run_times": {"this_property": ["r²SCAN single point with electric field gradients (4 atoms, 18,750 k-points): 3.4 min on 4 vCPUs (Intel Xeon).", "r²SCAN single point with electric field gradients on a coarser k-mesh as a check (4 atoms, 7,942 k-points): 86 s on 4 vCPUs (Intel Xeon).", "r²SCAN single point (4 atoms, 4,050 k-points): 87 s on 4 vCPUs (Intel Xeon).", "Together these used 25 vCPU-minutes."]}}